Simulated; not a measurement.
{"formula": "Au3Sn2Si", "space_group": "C2/c", "property": "Mössbauer parameters", "of": {"nucleus": "119Sn"}, "method": {"name": "r²SCAN", "program": "dft", "known_error": "In our tests its isomer shifts missed 27 measured ones by 0.12 mm/s on average, and its splittings were typically a quarter off, and too large for tin(II)."}, "notes": ["The parameters are for atoms at rest. Velocities are for the γ ray of 23.87 keV. The splitting has the sign of eQVzz, for the excited level's tabulated quadrupole moment Q of −132 mb (Stone, IAEA, INDC(NDS)-0833, 2021).", "The isomer shift is against CaSnO₃ or SnO₂, from the density at the nucleus by a straight line that is fitted to the measured shifts of 27 sites. How well it ranks similar crystals hasn't been tested.", "Spin–orbit coupling is left out, which can move the gradients at and beside Au and Sn. In our tests it moved some heavy elements' by next to nothing, and Bi's in Bi₂Se₃ by over half."], "values": {"sites": {"Sn": {"isomer_shift_mm_per_s": 2.35, "quadrupole_splitting_mm_per_s": 1.01, "Vzz_1e21_V_per_m2": -12.1, "asymmetry": 0.19, "Vzz_axis": "at 15° to its shortest bond (to Au)"}}}, "structure": {"cell": {"a": 10.906, "b": 8.777, "c": 6.542, "beta": 118.98}, "sites": [["Au", "4e", 0, 0.1775, 0.25], ["Au", "8f", 0.1391, 0.3523, 0.0494], ["Sn", "8f", 0.1707, 0.0367, 0.0832], ["Si", "4e", 0, 0.4567, 0.25]], "relaxed_in": "r²SCAN", "starting_structure": "a calculated one from the Alexandria database"}, "ground_state": {"method": "r²SCAN", "program": "dft", "energy_above_hull_meV_per_atom": 84, "magnetic_order": "none"}, "notes_on_the_results": {"notes": ["By Löwdin's projections, Sn's valence shell holds 1.66 s and 2.64 p electrons, of which the p orbital along the axis of Vzz holds 1.03 electrons, and the two across it 0.81 each on average. These counts move charge from anions to cations, so they compare only between sites with like neighbours, and to about 0.03 electron. In our tests such counts followed large changes of a gradient, but not always those of about 10%. In a few test crystals an s electron was worth about +3.6 mm/s of shift, and a p electron −0.4."]}, "run_times": {"this_property": ["r²SCAN single point with electric field gradients, 2 runs (12 atoms): 15 s (336 k-points) and 43 s (720 k-points) on 16 vCPUs (Intel Xeon).", "r²SCAN single point (12 atoms, 336 k-points): 16 s on 16 vCPUs (AMD EPYC).", "Together these used 20 vCPU-minutes."]}}